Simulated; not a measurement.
{"formula": "Hf9Re4Fe", "space_group": "P6_3/mmc", "property": "orbital make-up of the electronic states", "method": {"name": "r²SCAN, with Löwdin's projections of the states", "program": "our DFT code", "known_error": "In our tests on 61 crystals, our DFT code and VASP agreed within 0.05 eV on a centre and 1 point on a share nine times in ten, but another choice of orbitals often changes a share by 10 to 60% of itself, and typically moves a centre by 0.1 eV, or by 0.3 for an early metal's d and 0.7 for a metal's p."}, "notes": ["Our DFT code projects the states on free atoms' orbitals, made orthogonal by Löwdin's method, and our own script averages over energy, so counts and shares are approximate.", "A shell's centre is the mean energy of the middle 80% of its filled states, over all its element's atoms, and its marks are the means around their 10% and 90% points. Its count includes its share of the bonds, so a formally empty shell has one too.", "Energies are from the Fermi level, and states are counted down to −12 eV, or −17 for Hf 5d. A shell may have gaps between its marks, so its centre is a mean and needn't be a level. Weight in a distant band can pull a mark far out, and the centre too.", "Densities of states are of both spins, and are converged to about 5%, except beside narrow peaks and in dips. Those at the Fermi level are averaged over about 0.1 eV, so beside a steep edge they take in its tail.", "The rest of the states lies in shells that aren't named, such as most elements' outer s, or in no orbital, as between the atoms. Most metals' empty p shells aren't projected on, so their neighbours' counts and shares take in part of that weight.", "These states are calculated without spin–orbit coupling, which would split Hf 5d and Re 5d."], "caution": "The crystal's structure or ground state is in some doubt; see the notes after the results.", "structure": {"cell": {"a": 8.545, "c": 8.424}, "sites": [["Hf", "6h", 0.5402, 0.0804, 0.25], ["Hf", "12k", 0.2002, 0.4004, 0.0591], ["Re", "2a", 0, 0, 0], ["Re", "6h", 0.89, 0.78, 0.25], ["Fe", "2c", "1/3", "2/3", 0.25]], "relaxed_in": "r²SCAN", "starting_structure": "a calculated one from the Materials Project"}, "values": {"filled_shells": {"Hf 5d": {"electrons_per_atom": 3.0, "centre_eV": -1.85, "lower_mark_eV": -4.1, "upper_mark_eV": -0.4}, "Re 5d": {"electrons_per_atom": 6.0, "centre_eV": -2.61, "lower_mark_eV": -4.8, "upper_mark_eV": -0.7}, "Fe 3d": {"electrons_per_atom": 7.0, "centre_eV": -1.54, "lower_mark_eV": -2.6, "upper_mark_eV": -0.5}}, "states_at_the_fermi_level_per_eV_per_atom": 0.7, "mean_states_per_eV_per_atom_in_ranges_from_the_fermi_level": {"−1.5 to 0 eV": 1.08, "−0.3 to 0 eV": 1.02, "0 to 0.3 eV": 0.64, "0 to 1.5 eV": 0.73}, "shares_at_the_fermi_level_percent": {"Hf 5d": 55, "Re 5d": 21, "Fe 3d": 7, "the rest": 17}, "states_at_the_fermi_level_per_eV_per_atom_of_its_element": {"Hf 5d": 0.6, "Re 5d": 0.53, "Fe 3d": 0.66}}, "ground_state": {"method": "r²SCAN", "program": "our DFT code", "energy_above_hull_meV_per_atom": 0, "magnetic_order": "antiferromagnetic", "kind_of_order_is_decided_in_this_method": false}, "notes_on_the_results": {"notes": ["Within 1.5 eV of the Fermi level the density of states, per eV and atom and averaged over about 0.1 eV, is highest (1.47) at the lower end of that range. Within 1.5 eV of the Fermi level it is lowest (0.46) at +0.40 eV.", "The remaining notes are on the crystal's structure and ground state.", "The magnetic order is undecided, since the lowest states are too close to rank with confidence. DFT often gives a metal weak moments that the real one lacks, so this one's may not be real."]}, "run_times": {"this_property": ["Our DFT code, r²SCAN single point with density of states, 2 runs (28 atoms, 648-point k-mesh for the density of states, spin-polarised): 37 min (5×5×5 k-mesh) and 44 min (448 k-points) on 16 vCPUs (Intel Xeon)."]}}